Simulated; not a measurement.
{"formula": "MoSe2", "space_group": "P6_3/mmc", "property": "relaxed structure and ground state", "method": {"name": "PBE+D3", "program": "dft", "in_general": "The crystal is relaxed with density functional theory in a plane-wave PAW code, using PBE+D3, with spin. That is PBE, a GGA functional, with the D3(BJ) correction for dispersion forces. DFT starts from a learned potential's guess (PET-MAD or PET-OMat) where that lies near the starting structure, and from the starting structure too where the guess goes far. A few collinear magnetic orders are tried wherever a moment survives, and the relaxation keeps the starting symmetry unless such an order lowers it. All this is at 0 K, for perfectly ordered crystals, without zero-point energy, spin–orbit coupling or a Hubbard U."}, "values": {"volume_Å3_per_atom": 19.73, "density_g_per_cm3": 7.12, "formation_energy_eV_per_atom": -0.679, "band_gap_eV": 0.74, "least_direct_gap_eV": 1.46, "magnetic_order": "none"}, "structure": {"cell": {"a": 3.277, "c": 12.73}, "sites": [["Mo", "2c", "1/3", "2/3", 0.25], ["Se", "4f", "1/3", "2/3", 0.6185]], "relaxed_in": "PBE+D3", "starting_structure": "a calculated one from the Materials Project", "before_relaxation": {"space_group": "P6_3/mmc", "cell": {"a": 3.322, "c": 13.543}, "sites": [["Mo", "2c", "1/3", "2/3", 0.25], ["Se", "4f", "1/3", "2/3", 0.6278]]}}, "measured": ["Measured at an unlisted temperature: a = 3.288 Å and c = 12.900 Å (James and Lavik, Acta Crystallographica 16, 1183, 1963; COD 2310945). The relaxed volume is 2.0% smaller. Only the cell is compared, since that entry's coordinates are uncertain."], "notes_on_the_results": {"notes": ["Relaxed MoSe₂: space group P6_3/mmc, 6 atoms in the primitive cell, 19.73 Å³ per atom, 7.12 g/cm³", "Neighbours: Mo has 6 Se at 2.53 Å and 6 Mo at 3.28 Å [MoSe₆ trigonal prism]. Se has 3 Mo at 2.53 Å.", "The strongest bonds, judged by their lengths, form layers, and the shortest contact between those is Se–Se at 3.56 Å.", "Formation energy: −0.679 eV per atom, from bcc Mo (space group Im-3m) and trigonal Se (space group P3_121).", "Magnetism: no moments survive from a start with parallel spins.", "Band gap (PBE+D3): 0.74 eV, indirect, from Γ to a point near k = (0.18, 0.18, 0). The least direct gap is 1.46 eV, at K. Here k is in the reciprocal axes of the conventional cell."]}, "run_times": {"this_calculation": ["PBE+D3 single point, 2 runs (6 atoms): 3 s (576 k-points) and 13 s (98 k-points, spin-polarised) on 4 vCPUs.", "PBE+D3 relaxation, 3 runs (6 atoms): from 8 s (98 k-points, 8 steps) to 16 s (363 k-points, 2 steps) on 4 vCPUs, summing to 34 s.", "PBE+D3 single point with band energies, 3 runs (6 atoms, 300 k-points): from 2 s (bands at 20 k-points) to 9 s (bands at 109 k-points) on 4 vCPUs, summing to 14 s.", "s-dftd3, D3 dispersion energies at several volumes (6 atoms): 1 s on 4 vCPUs (AMD EPYC).", "Together these used 4.3 vCPU-minutes."]}}